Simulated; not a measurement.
{"formula": "RbAg2OsBr8", "space_group": "P-1", "property": "Bader charges", "method": {"name": "r²SCAN+rVV10, with Bader's analysis of the density", "program": "our DFT code", "known_error": "In our tests on over 100 crystals, our DFT code's and VASP's mean charges of an element differed by 0.01 e in the median, and by about 0.3 e at most, in perchlorates, where our DFT code's match a calculation with all the electrons."}, "notes": ["Sites are numbered by element in the order of the structure's list, and are given only where an element's atoms differ by 0.05 e or more.", "A Bader charge is not an oxidation state: in a salt it's usually smaller, and in an alloy it also counts how the atoms share the space.", "Our own script averages the atoms' charges, and gives any maximum of the density on a bond between two like atoms of a non-metal or metalloid to those atoms.", "Electrons between the atoms, as in an electride, count as an atom's unless the density has a maximum there.", "The values leave out spin–orbit coupling.", "The remaining notes are on the crystal's structure and ground state.", "Without a U, r²SCAN+rVV10 can turn an insulating oxide or halide with moments into a metal.", "The magnetic orders were compared without spin–orbit coupling, which is strong on Os, and can change which is lowest.", "r²SCAN+rVV10 can give a metal moments that are too large, or that the real one lacks, and can choose the wrong order."], "caution": "The crystal's structure or ground state is in some doubt; see the notes after the results.", "structure": {"cell": {"a": 6.653, "b": 6.626, "c": 8.204, "alpha": 75.41, "beta": 85.27, "gamma": 86.97}, "sites": [["Rb", "1a", 0, 0, 0], ["Ag", "2i", 0.478, 0.4932, 0.7716], ["Os", "1g", 0, 0.5, 0.5], ["Br", "2i", 0.0221, 0.5452, 0.7901], ["Br", "2i", 0.1792, 0.826, 0.3877], ["Br", "2i", 0.3254, 0.295, 0.5285], ["Br", "2i", 0.4928, 0.211, 0.0649]], "relaxed_in": "r²SCAN+rVV10", "starting_structure": "a calculated one from the Alexandria database"}, "values": {"mean_charges_e": {"Rb": 0.87, "Ag": 0.56, "Os": 1.16, "Br": -0.39}, "charges_of_unlike_sites_e": {"Br1": -0.42, "Br2": -0.37, "Br3": -0.33, "Br4": -0.46}, "mean_basin_volumes_Å3": {"Rb": 28.8, "Ag": 20.5, "Os": 15.1, "Br": 32.9}}, "ground_state": {"method": "r²SCAN+rVV10", "program": "our DFT code", "energy_above_hull_meV_per_atom": 42, "magnetic_order": "antiferromagnetic"}, "notes_on_the_results": {"notes": ["The remaining notes are on the crystal's structure and ground state.", "The crystal's relaxation moved far from the starting structure.", "Spin–orbit coupling takes the ground state's density of states at the Fermi level from 0.33 to 0.40 per eV per atom."]}, "run_times": {"this_property": ["Our DFT code, r²SCAN+rVV10 single point with Bader charges (24 atoms, 144 k-points, spin-polarised): 5.4 min on 16 vCPUs (Intel Xeon)."]}}